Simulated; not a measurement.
{"material": "Ni(111) on BaSO₄(100) (baryte structure)", "family": "metal films on oxides and halides", "design": {"metal": "Ni(111)", "substrate": "BaSO4(100)"}, "interface": "Ni(111) on BaSO₄(100) (baryte structure)", "metal_structure": "fcc", "model": "A clean film on a clean face, at 0 K. It is strained to a common cell with at least six of its atoms to a layer, and never to a smaller one or a multiple of that, even where the two lattices match, so it usually meets the face at many different sites. The work of adhesion is the work to part them, or twice the metal's surface energy if that is less. The contact angle follows from it by the Young–Dupré equation.", "method": "r²SCAN+rVV10 with PAW at 450 eV, in the DFT code. The learned potential PET-MAD searched for the face's reconstruction and the film's placing, and DFT relaxed the lowest that it found, with the ceramic's lower half held and the film's outer layers rigid. There is no dipole correction. Each material's crystal and surface energy, and an insulator's band edges, were calculated once beforehand, and aren't among this design's timed runs.", "check_against_measurements": {"summary": "The work of adhesion was compared with published wetting, mostly read at second hand (Harding 1970, Ogino 1973, Li 1992, Gladkikh 2015, and others). Nearly all is of liquid drops, whose works were divided by 0.78, the median ratio of the liquids' measured tensions to the calculated surface energies. On 46 pairs, changes were 0.73 J/m² off, against 0.84 for predicting none, but changes of substrate alone were no better than predicting none, and Fe, Co and Ni on silica came out about 1 J/m² too low. So the least change is supported only for a change of metal. A single contact angle, fitted to all pairs, does better, at 0.60. Pairs that reacted in the laboratory were left out, though some are allowed here, such as Ti on MgO. The angle was not scored, and the height and the barrier are unchecked. Three pairs that were found later, on Y₂O₃ and BaTiO₃, were missed by 0.4 to 0.6 J/m², and leave those figures nearly as they are. Only 16 of the listed crystals were compared, so the rest are unchecked, as are films of Sb, Bi and compounds.", "properties": {"work of adhesion": {"bar": "missed, with an error in a change of 0.73 J/m² where at most 0.45 was allowed, and 73% of signs right where 80% were needed", "least_change_taken_as_resolved": "0.8 J/m²"}}, "failed": {"a work of adhesion's change between two substrates": "an error in a change of 0.68 J/m², against a bar of 0.45 and 0.60 for predicting no change"}}, "known_limit": "The work to part is the strained film's, while the metal's surface energy is the unstrained one. The contact angle, the cap on the work of adhesion and any interface energy therefore mix the two, and may be biased where the strain changes the film's area by over 5%, as it does in this cell. The size of that bias wasn't calculated.", "warnings": ["The pair was screened for reactions by a potential with no spin, which can miss this metal's."], "work_of_adhesion_J_per_m2": 0.62, "work_to_part_J_per_m2": 0.62, "work_to_part_before_sides_relax_J_per_m2": 0.74, "work_to_part_by_PET_MAD_J_per_m2": 0.45, "given_back_as_sides_relax_J_per_m2": {"film": 0.03, "ceramic": 0.08}, "contact_angle_degrees": 139, "metal_surface_energy_J_per_m2": 2.47, "ceramic_surface_energy_mean_of_both_faces_J_per_m2": 0.85, "first_layer_above_highest_ceramic_atom_angstrom": 1.97, "first_layer_to_nearest_ceramic_atom": {"Ni–S": {"least_angstrom": 3.02, "mean_angstrom": 3.81, "film_atoms": 14, "film_atoms_near_the_least": 4, "near_means_within_angstrom": 0.35}, "Ni–O": {"least_angstrom": 1.99, "mean_angstrom": 2.9, "film_atoms": 14, "film_atoms_near_the_least": 3, "near_means_within_angstrom": 0.35}, "Ni–Ba": {"least_angstrom": 3.41, "mean_angstrom": 4.13, "film_atoms": 14, "film_atoms_near_the_least": 3, "near_means_within_angstrom": 0.35}}, "in_the_top_angstrom_of_a_cell_of_the_bare_face": "1 O", "area_angstrom2": 77.1, "film_principal_strains": [0.0555, 0.0024], "angle_as_laid_between_film_shortest_in_plane_bond_and_face_shortest_repeat_degrees": 23.7, "k_mesh": [3, 3, 1], "electron_barrier_with_HSE06_edges_eV": 3.25, "ceramic_HSE06_gap_on_its_mesh_eV": 8.26, "barrier_range_over_the_middle_atoms_eV": 0.32, "barrier_definition": "The bulk's HSE06 conduction edge, lined up on the electrostatic potential at the slab's middle atoms, less the slab's r²SCAN+rVV10 Fermi level. The range is the span of those atoms' line-ups. That span is between single sites of a thin, relaxed slab, and isn't the mean's error. In 173 test designs the innermost atoms alone moved the mean by at most about 0.25 eV.", "bulk_HSE06_and_r2SCAN_edges_seconds_on_16_CPUs": 94, "crystals": ["BaSO₄ is indexed in Pnma, with a = 8.848 Å, b = 5.408 Å, c = 7.126 Å, as DFT relaxed it. It started from the Crystallography Open Database's entry 8107510, which PET-MAD relaxed first."], "structure_relaxed_by_PET_MAD": {"cell_angstrom": [[5.408, 7.126, 0.0], [-5.408, 7.126, 0.0], [0.0, 0.0, 28.165]], "elements": ["S", "S", "O", "O", "O", "O", "O", "O", "Ba", "Ba", "O", "O", "O", "O", "Ba", "Ba", "O", "O", "O", "O", "O", "O", "S", "S", "S", "S", "O", "O", "O", "O", "O", "O", "Ba", "Ba", "O", "O", "O", "O", "Ba", "Ba", "O", "O", "O", "O", "O", "O", "S", "S", "Ni", "Ni", "Ni", "Ni", "Ni", "Ni", "Ni", "Ni", "Ni", "Ni", "Ni", "Ni", "Ni", "Ni", "Ni", "Ni", "Ni", "Ni", "Ni", "Ni", "Ni", "Ni", "Ni", "Ni", "Ni", "Ni", "Ni", "Ni", "Ni", "Ni", "Ni", "Ni", "Ni", "Ni", "Ni", "Ni", "Ni", "Ni", "Ni", "Ni", "Ni", "Ni", "Ni", "Ni", "Ni", "Ni", "Ni", "Ni", "Ni", "Ni", "Ni", "Ni", "Ni", "Ni", "Ni", "Ni"], "positions_angstrom": [[1.354, 5.876, 6.717], [-4.054, 5.876, 6.717], [0.164, 4.978, 6.866], [0.164, 12.103, 6.866], [2.543, 4.976, 6.866], [-2.865, 4.976, 6.866], [1.354, 6.646, 5.5], [-4.054, 6.646, 5.5], [1.353, 2.591, 7.662], [1.353, 9.717, 7.662], [1.355, 6.825, 7.903], [-4.053, 6.825, 7.903], [-1.352, 10.305, 8.774], [-1.352, 3.179, 8.774], [4.057, 5.976, 8.832], [-1.351, 5.976, 8.832], [1.352, 4.3, 9.707], [1.352, 11.425, 9.707], [-0.148, 8.458, 9.748], [-0.148, 1.333, 9.748], [-2.555, 8.458, 9.748], [2.852, 8.458, 9.748], [-1.352, 9.328, 9.893], [-1.352, 2.202, 9.893], [1.354, 4.833, 11.077], [1.347, 11.964, 11.073], [0.158, 5.696, 11.29], [0.134, 12.799, 11.295], [2.567, 5.666, 11.303], [-2.864, 5.704, 11.281], [-1.352, 10.001, 11.198], [-1.354, 2.868, 11.203], [-4.079, 8.174, 11.955], [1.39, 8.189, 11.938], [1.331, 3.782, 12.142], [1.37, 10.922, 12.142], [-1.366, 7.533, 12.604], [4.092, 7.57, 12.679], [-1.358, 11.562, 13.386], [-1.378, 4.609, 13.363], [3.437, 9.218, 14.329], [-2.559, 8.976, 14.152], [-1.232, 7.024, 14.881], [3.091, 6.822, 14.701], [-0.15, 9.071, 14.046], [-0.028, 0.623, 14.687], [-1.329, 8.181, 13.934], [4.005, 7.865, 14.12], [1.146, 8.365, 16.856], [1.524, 10.899, 16.801], [-0.395, 12.35, 16.823], [3.029, 6.743, 16.715], [3.841, 11.857, 16.839], [1.908, 13.355, 16.841], [0.033, 14.952, 16.715], [3.445, 9.407, 16.738], [4.239, 14.406, 16.795], [2.326, 16.013, 16.795], [5.792, 10.398, 16.811], [-0.762, 9.895, 16.828], [2.694, 18.488, 16.817], [6.156, 12.838, 16.844], [1.613, 6.939, 18.72], [1.994, 9.49, 18.745], [0.055, 11.013, 18.754], [-1.88, 12.557, 18.721], [4.303, 10.476, 18.732], [2.37, 12.024, 18.754], [0.433, 13.576, 18.721], [3.911, 7.953, 18.672], [4.69, 13.048, 18.746], [2.76, 14.577, 18.722], [0.819, 16.074, 18.706], [5.064, 15.571, 18.733], [3.147, 17.114, 18.742], [6.622, 11.506, 18.754], [2.065, 5.553, 20.664], [2.452, 8.098, 20.664], [0.52, 9.625, 20.664], [-1.411, 11.152, 20.664], [4.769, 9.116, 20.664], [2.838, 10.643, 20.664], [0.906, 12.17, 20.664], [-1.025, 13.697, 20.664], [5.156, 11.661, 20.664], [3.224, 13.188, 20.664], [1.293, 14.715, 20.664], [5.542, 14.206, 20.664], [3.61, 15.733, 20.664], [1.679, 17.26, 20.664], [1.035, 8.268, 22.665], [1.422, 10.813, 22.665], [-0.51, 12.34, 22.665], [2.967, 6.741, 22.665], [3.739, 11.831, 22.665], [1.808, 13.358, 22.665], [-0.124, 14.885, 22.665], [3.353, 9.286, 22.665], [4.125, 14.376, 22.665], [2.194, 15.903, 22.665], [5.67, 10.304, 22.665], [-0.896, 9.795, 22.665], [2.58, 18.448, 22.665], [6.057, 12.849, 22.665]]}, "structure_relaxed_by_DFT": {"cell_angstrom": [[5.408, 7.126, 0.0], [-5.408, 7.126, 0.0], [0.0, 0.0, 28.165]], "elements": ["S", "S", "O", "O", "O", "O", "O", "O", "Ba", "Ba", "O", "O", "O", "O", "Ba", "Ba", "O", "O", "O", "O", "O", "O", "S", "S", "S", "S", "O", "O", "O", "O", "O", "O", "Ba", "Ba", "O", "O", "O", "O", "Ba", "Ba", "O", "O", "O", "O", "O", "O", "S", "S", "Ni", "Ni", "Ni", "Ni", "Ni", "Ni", "Ni", "Ni", "Ni", "Ni", "Ni", "Ni", "Ni", "Ni", "Ni", "Ni", "Ni", "Ni", "Ni", "Ni", "Ni", "Ni", "Ni", "Ni", "Ni", "Ni", "Ni", "Ni", "Ni", "Ni", "Ni", "Ni", "Ni", "Ni", "Ni", "Ni", "Ni", "Ni", "Ni", "Ni", "Ni", "Ni", "Ni", "Ni", "Ni", "Ni", "Ni", "Ni", "Ni", "Ni", "Ni", "Ni", "Ni", "Ni", "Ni", "Ni"], "positions_angstrom": [[1.354, 5.876, 6.717], [-4.054, 5.876, 6.717], [0.164, 4.978, 6.866], [0.164, 12.103, 6.866], [2.543, 4.976, 6.866], [-2.865, 4.976, 6.866], [1.354, 6.646, 5.5], [-4.054, 6.646, 5.5], [1.353, 2.591, 7.662], [1.353, 9.717, 7.662], [1.355, 6.825, 7.903], [-4.053, 6.825, 7.903], [-1.352, 10.305, 8.774], [-1.352, 3.179, 8.774], [4.057, 5.976, 8.832], [-1.351, 5.976, 8.832], [1.352, 4.3, 9.707], [1.352, 11.425, 9.707], [-0.148, 8.458, 9.748], [-0.148, 1.333, 9.748], [-2.555, 8.458, 9.748], [2.852, 8.458, 9.748], [-1.352, 9.328, 9.893], [-1.352, 2.202, 9.893], [1.352, 4.828, 11.082], [1.34, 11.957, 11.079], [0.154, 5.689, 11.28], [0.121, 12.78, 11.289], [2.563, 5.665, 11.29], [-2.878, 5.709, 11.27], [-1.351, 10.017, 11.179], [-1.353, 2.892, 11.179], [-4.094, 8.151, 12.0], [1.389, 8.176, 11.985], [1.334, 3.773, 12.131], [1.38, 10.909, 12.131], [-1.378, 7.559, 12.522], [4.064, 7.64, 12.57], [-1.408, 11.546, 13.462], [-1.399, 4.606, 13.414], [3.437, 9.212, 14.308], [-2.575, 8.94, 14.12], [-1.19, 7.016, 14.794], [3.071, 6.828, 14.572], [-0.177, 9.088, 13.978], [-0.037, 0.598, 14.565], [-1.334, 8.172, 13.87], [3.996, 7.867, 14.027], [1.136, 8.337, 16.805], [1.508, 10.88, 16.773], [-0.41, 12.339, 16.795], [3.023, 6.728, 16.678], [3.824, 11.84, 16.815], [1.894, 13.328, 16.793], [0.02, 14.917, 16.688], [3.437, 9.377, 16.697], [4.226, 14.382, 16.769], [2.313, 15.984, 16.74], [5.781, 10.384, 16.778], [-0.776, 9.876, 16.802], [2.668, 18.47, 16.787], [6.15, 12.827, 16.801], [1.606, 6.93, 18.697], [2.0, 9.478, 18.712], [0.063, 11.004, 18.744], [-1.87, 12.545, 18.702], [4.31, 10.467, 18.711], [2.384, 12.018, 18.74], [0.443, 13.564, 18.707], [3.917, 7.941, 18.662], [4.697, 13.036, 18.734], [2.752, 14.563, 18.697], [0.826, 16.079, 18.685], [5.073, 15.568, 18.719], [3.154, 17.099, 18.722], [6.633, 11.503, 18.744], [2.08, 5.549, 20.672], [2.466, 8.094, 20.672], [0.535, 9.621, 20.672], [-1.397, 11.148, 20.672], [4.784, 9.112, 20.672], [2.852, 10.639, 20.672], [0.921, 12.166, 20.672], [-1.01, 13.693, 20.672], [5.17, 11.657, 20.672], [3.239, 13.184, 20.672], [1.307, 14.711, 20.672], [5.556, 14.202, 20.672], [3.625, 15.729, 20.672], [1.693, 17.256, 20.672], [1.05, 8.264, 22.673], [1.436, 10.809, 22.673], [-0.495, 12.336, 22.673], [2.981, 6.737, 22.673], [3.754, 11.827, 22.673], [1.822, 13.354, 22.673], [-0.109, 14.88, 22.673], [3.367, 9.282, 22.673], [4.14, 14.372, 22.673], [2.208, 15.898, 22.673], [5.685, 10.3, 22.673], [-0.882, 9.791, 22.673], [2.595, 18.443, 22.673], [6.071, 12.844, 22.673]]}, "run_times": ["search of a film's placings with PET-MAD (104 atoms): 179 s on 16 vCPUs (AMD EPYC).", "r²SCAN+rVV10 relaxation of a slab (104 atoms): 387 s on 60 vCPUs (AMD EPYC).", "r²SCAN+rVV10 relaxation of a slab, 4 runs (48 to 56 atoms): 72 to 290 s each on 16 vCPUs (AMD EPYC, Intel Xeon).", "r²SCAN+rVV10 levels of a slab (104 atoms): 129 s on 60 vCPUs (Intel Xeon)."]}